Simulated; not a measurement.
{"formula": "Ag2MnF8", "space_group": "C2/m", "property": "relaxed structure and formation energy", "method": {"name": "r²SCAN+U (U = 1.7 eV on Mn)", "program": "dft", "known_error": "On oxides and halides with a U in our tests, it missed measured formation enthalpies by 0.03 eV per atom and volumes by 1% on average. Its competing phases and elements may have used any of our builds. Put on one zero, their energies agreed within 0.13 meV per atom in nine of ten, but about one magnetic run in fifty ended in another state."}, "notes": ["The hull is built from a list of measured and predicted phases of these elements, in the same method. Most of those were relaxed by a learned potential and then loosely by DFT, which in a few left the potential's cell as it was.", "The energies of the metals with a U, and of O₂, F₂ and Cl₂, each have a shift that is fitted to measured formation enthalpies.", "In our tests on fluorides of Cr and Co, the method favoured the metal's higher valence by about 0.2 eV per metal atom, which bears on the energy above the hull.", "A label such as F1 counts that element's sites, in the structure's order.", "The formation energy is relative to fcc Ag, Mn's fitted energy and F₂'s fitted energy.", "Our list of phases has no other structure of this formula, so none was compared.", "Its gap is called direct or indirect in the zone of the magnetic cell, which is twice as large as the crystal's primitive cell and folds its bands.", "r²SCAN+U can choose the wrong magnetic order, or give one to a crystal that really has none."], "caution": "Some of these results are doubtful; see the notes after them.", "values": {"formation_energy_eV_per_atom": -1.841, "energy_above_hull_meV_per_atom": 39, "band_gap_eV": 0.77, "gap_is_direct": false, "least_direct_gap_eV": 0.85, "density_g_per_cm3": 4.86, "volume_Å3_per_atom": 13.14, "magnetic_order": "antiferromagnetic", "kind_of_order_is_decided_in_this_method": true, "net_moment_μB_per_formula_unit": 0.0, "dimensions_of_bonding": 3, "is_polar": false, "nearest_neighbours_Å": {"Mn–F": 1.81, "Ag–F": 2.03}, "neighbours": {"Ag": "6 F at 2.03 to 2.39 Å [AgF₆ octahedron, uneven bonds, angles 75 to 101°]", "Mn": "6 F (4 at 1.81 and 2 at 1.83 Å) [MnF₆ octahedron]", "F1": "1 Mn at 1.83 Å and 1 Ag at 2.08 Å (Mn–F–Ag 127°)", "F2": "3 Ag (1 at 2.03, 1 at 2.34 and 1 at 2.39 Å)", "F3": "1 Mn at 1.81 Å and 1 Ag at 2.29 Å (Mn–F–Ag 143°)"}, "shortest_distances_of_other_pairs_Å": {"Ag–Ag": 3.34, "Ag–Mn": 3.5}, "lowest_mixture_of_other_formulas": [{"formula": "AgMnF6", "space_group": "P-1", "share_of_atoms": 0.727, "formation_energy_eV_per_atom": -2.082, "structure_is_from": "our own calculations"}, {"formula": "AgF2", "space_group": "Pbca", "share_of_atoms": 0.273, "formation_energy_eV_per_atom": -1.342, "structure_is_from": "the Materials Project"}], "energy_above_that_mixture_meV_per_atom": 39}, "structure": {"cell": {"a": 8.875, "b": 7.045, "c": 4.638, "beta": 94.54}, "sites": [["Ag", "4i", 0.359, 0, 0.7399], ["Mn", "2a", 0, 0, 0], ["F", "4i", 0.1242, 0, 0.7036], ["F", "4i", 0.412, 0, 0.2536], ["F", "8j", 0.1194, 0.1798, 0.1784]], "relaxed_in": "r²SCAN+U (U = 1.7 eV on Mn)", "before_relaxation": {"source": "a calculated one from the Alexandria database", "space_group": "C2/m", "cell": {"a": 9.21, "b": 7.118, "c": 4.777, "beta": 92.68}, "sites": [["Ag", "4i", 0.3656, 0, 0.7468], ["Mn", "2a", 0, 0, 0], ["F", "4i", 0.1351, 0, 0.7187], ["F", "4i", 0.4088, 0, 0.2562], ["F", "8j", 0.1112, 0.1812, 0.1872]]}}, "notes_on_the_results": {"notes": ["A learned potential took the relaxation's first steps, and DFT finished it. Its relaxation looked for no distortion of lower symmetry, except any that an order of spins or orbitals brings. A separate calculation of its harmonic phonons, in the same method, gave an imaginary mode. That may mean that the crystal would distort at 0 K, but in a metal or a magnet it can also be only an error of that calculation. These values are for the structure as given.", "Through its 6 F, Ag shares edges with 2 Ag, and corners with 2 Ag (Ag–F–Ag 157°) and 3 Mn. Through its 6 F, Mn shares corners with 6 Ag.", "The relaxed crystal is itself among the listed phases, one from Alexandria.", "Occupations of the d shells' natural orbitals, out of 1 for each spin, with U = 1.7 eV on Mn: Mn, majority 0.99 × 3, 0.42, 0.40 and minority 0.29, 0.28, 0.14, 0.13 × 2.", "The crystal has moments on Ag, which has no U, and in our tests on such compounds the gap in r²SCAN+U was typically a third of HSE06's."]}, "run_times": {"relaxation_and_ground_state": ["The learned potential PET-OMat, first guess at the structure, which DFT may not use (11 atoms): 10 s on 4 vCPUs (AMD EPYC).", "r²SCAN+U single point, 10 runs (11 atoms): from 8 s (128 k-points, light settings) to 23 s (72 k-points, spin-polarised) on 4 vCPUs (AMD EPYC), summing to 2.4 min.", "r²SCAN+U single point, 18 runs (spin-polarised): from 7 s (11 atoms, 180 k-points, light settings) to 17 s (22 atoms, 144 k-points) on 16 vCPUs (AMD EPYC), summing to 3.0 min.", "r²SCAN+U search for the lowest filling of the orbitals (11 atoms, 16 k-points, spin-polarised, light settings): 14 s on 4 vCPUs (AMD EPYC).", "r²SCAN+U relaxation, 2 runs (spin-polarised): 18 s (11 atoms, 128 k-points, 9 steps) and 26 s (22 atoms, 72 k-points, 8 steps) on 16 vCPUs (AMD EPYC).", "r²SCAN+U single point with band energies, 2 runs (22 atoms, 144 k-points, spin-polarised): 29 s (bands at 135 k-points) and 29 s (bands at 61 k-points) on 16 vCPUs (AMD EPYC).", "Together these used 87 vCPU-minutes."]}}